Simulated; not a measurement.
{"formula": "Na2CeCrF8", "space_group": "P-1", "property": "phonon spectrum", "method": {"name": "harmonic phonons by finite displacements in r²SCAN+U", "program": "Our DFT code for the forces and phonopy 4.13 for the interpolation, with our own scripts for the force constants and sums", "known_error": "In our tests of r²SCAN, 11 of 136 crystals with a measured structure had an imaginary mode, and in 7 crystals whose lowest mode was at 20i to 73i cm⁻¹, VASP's lay within 9 cm⁻¹ of it."}, "notes": ["The force constants are from frozen waves at 8 distinct wavevectors, on a superlattice that is at least 9 Å across.", "The LO–TO splitting is from Born charges and ε∞ found by perturbation theory in our DFT code with PBEsol+U, on the crystal as relaxed in PBEsol+U, with a U of 4 eV on Ce and 2.8 eV on Cr, so the longitudinal modes and the highest frequency are less sure than the rest.", "The optical frequencies at Γ are without the shift of the longitudinal modes.", "The zone's boundary is listed only where a wave doubles the cell.", "The dispersion's lines are in the reciprocal axes of the conventional cell, and run from Γ up to the wave that doubles the primitive cell. A point with * is interpolated, which is least sure for the lowest branches, and can make a real mode imaginary. At ζ = 0 the longitudinal modes have their shift for that direction. On a superlattice under 10 Å across, a low mode with * can be off by half or more, as one was in our test of HfVGe.", "A negative frequency is an imaginary one.", "Wavevectors q are in the reciprocal axes of the conventional cell.", "The remaining notes are on the crystal's structure and ground state.", "In our tests on five chlorides and bromides, the gap in r²SCAN with a U was up to 1.5 eV too narrow. We have tested no fluoride, whose gap may be several eV too narrow.", "r²SCAN+U can choose the wrong magnetic order, or give one to a crystal that really has none."], "caution": "Some of these results are doubtful; see the notes after them.", "structure": {"cell": {"a": 4.501, "b": 6.142, "c": 6.911, "alpha": 75.64, "beta": 64.14, "gamma": 76.68}, "sites": [["Na", "2i", 0.3793, 0.4476, 0.2995], ["Ce", "1a", 0, 0, 0], ["Cr", "1b", 0, 0, 0.5], ["F", "2i", 0.2267, 0.126, 0.6131], ["F", "2i", 0.3327, 0.0369, 0.2017], ["F", "2i", 0.1855, 0.692, 0.5629], ["F", "2i", 0.2101, 0.6383, 0.0229]], "relaxed_in": "r²SCAN+U (U = 1 eV on Ce and 1 eV on Cr)", "starting_structure": "a calculated one from the Alexandria database"}, "values": {"has_imaginary_modes": true, "most_imaginary_frequency_cm-1": -18, "most_imaginary_at": "q = (1/2, 1/2, 1/2)", "highest_frequency_cm-1": 611, "optical_frequencies_at_gamma_cm-1": [44, 79, 88, 107, 112, 119, 126, 137, 144, 162, 175, 179, 192, 197, 231, 232, 239, 244, 252, 266, 278, 287, 326, 338, 352, 371, 438, 453, 458, 476, 513, 534, 551], "highest_longitudinal_frequency_at_gamma_cm-1": 611, "frequencies_at_zone_boundary_cm-1": {"q = (1/2, 1/2, 1/2)": [-18, 52, 78, 92, 100, 105, 111, 111, 126, 140, 144, 156, 159, 184, 189, 195, 203, 215, 220, 234, 237, 250, 258, 261, 304, 329, 335, 365, 390, 446, 462, 463, 463, 523, 537, 578], "q = (1/2, 1/2, 0)": [25, 59, 62, 81, 92, 102, 102, 128, 128, 145, 146, 154, 165, 173, 184, 197, 198, 208, 217, 221, 238, 258, 269, 277, 296, 335, 348, 349, 390, 414, 453, 478, 507, 524, 534, 566], "q = (0, 1/2, 0)": [26, 49, 67, 68, 85, 99, 100, 114, 121, 135, 138, 146, 155, 171, 191, 198, 203, 226, 233, 241, 242, 256, 266, 273, 280, 324, 341, 350, 421, 449, 454, 463, 482, 529, 534, 602], "q = (0, 1/2, 1/2)": [35, 63, 64, 68, 89, 97, 108, 113, 120, 128, 149, 160, 163, 174, 183, 189, 198, 220, 232, 233, 251, 256, 276, 277, 281, 340, 346, 351, 404, 417, 446, 468, 505, 530, 556, 601], "q = (0, 0, 1/2)": [40, 46, 53, 65, 67, 94, 105, 118, 124, 124, 143, 150, 159, 176, 183, 190, 199, 228, 234, 248, 249, 261, 269, 282, 295, 343, 357, 359, 375, 428, 448, 457, 500, 530, 535, 598], "q = (1/2, 0, 1/2)": [43, 71, 71, 77, 99, 104, 110, 130, 133, 135, 144, 150, 156, 177, 192, 192, 206, 212, 223, 231, 235, 258, 259, 265, 305, 327, 334, 359, 432, 434, 437, 453, 464, 538, 538, 584], "q = (1/2, 0, 0)": [62, 74, 79, 83, 88, 100, 114, 120, 122, 124, 139, 151, 156, 170, 193, 197, 198, 208, 216, 224, 244, 268, 276, 291, 296, 328, 343, 350, 401, 430, 432, 461, 510, 534, 536, 568]}, "dispersion_cm-1": {"(ζ, 0, 0)": {"ζ = 0": [0, 0, 0, 44, 88, 92, 112, 117, 121, 137, 144, 151, 164, 179, 189, 192, 203, 231, 239, 242, 245, 252, 267, 284, 287, 326, 340, 352, 381, 438, 453, 476, 499, 534, 538, 558], "ζ = 1/4*": [43, 53, 66, 72, 88, 100, 100, 114, 123, 131, 148, 152, 161, 173, 189, 199, 204, 216, 221, 230, 246, 259, 270, 282, 301, 329, 337, 351, 395, 432, 441, 462, 512, 529, 542, 563], "ζ = 1/2": [62, 74, 79, 83, 88, 100, 114, 120, 122, 124, 139, 151, 156, 170, 193, 197, 198, 208, 216, 224, 244, 268, 276, 291, 296, 328, 343, 350, 401, 430, 432, 461, 510, 534, 536, 568]}, "(0, ζ, 0)": {"ζ = 0": [0, 0, 0, 48, 82, 88, 110, 112, 124, 131, 137, 144, 166, 179, 192, 195, 199, 231, 232, 239, 248, 252, 267, 278, 287, 326, 338, 352, 425, 438, 453, 459, 476, 534, 534, 598], "ζ = 1/4*": [20, 32, 48, 56, 83, 96, 111, 114, 118, 128, 140, 146, 160, 175, 189, 198, 201, 229, 232, 241, 246, 254, 267, 276, 283, 325, 339, 351, 422, 446, 453, 460, 479, 531, 535, 600], "ζ = 1/2": [26, 49, 67, 68, 85, 99, 100, 114, 121, 135, 138, 146, 155, 171, 191, 198, 203, 226, 233, 241, 242, 256, 266, 273, 280, 324, 341, 350, 421, 449, 454, 463, 482, 529, 534, 602]}, "(0, 0, ζ)": {"ζ = 0": [0, 0, 0, 45, 82, 88, 108, 112, 120, 126, 137, 144, 167, 177, 179, 192, 214, 231, 239, 243, 248, 252, 276, 287, 292, 338, 350, 352, 374, 438, 453, 476, 487, 532, 534, 587], "ζ = 1/4*": [28, 31, 46, 68, 78, 81, 101, 112, 118, 131, 139, 149, 162, 176, 181, 195, 201, 230, 237, 245, 250, 257, 274, 280, 297, 339, 352, 357, 375, 437, 444, 466, 496, 531, 534, 593], "ζ = 1/2": [40, 46, 53, 65, 67, 94, 105, 118, 124, 124, 143, 150, 159, 176, 183, 190, 199, 228, 234, 248, 249, 261, 269, 282, 295, 343, 357, 359, 375, 428, 448, 457, 500, 530, 535, 598]}}, "density_of_states": {"bin_width_cm-1": 40, "percent_of_modes": [2, 8, 12, 12, 11, 11, 10, 3, 8, 2, 4, 6, 2, 6, 3, 0], "percent_imaginary": "<0.1"}, "mean_frequency_cm-1": null, "zero_point_energy_meV_per_atom": null, "vibrational_entropy_J_per_K_mol_atoms": null, "isochoric_heat_capacity_J_per_K_mol_atoms": null}, "ground_state": {"method": "r²SCAN+U", "program": "our DFT code", "energy_above_hull_meV_per_atom": 110, "magnetic_order": "ferromagnetic", "kind_of_order_is_decided_in_this_method": false}, "notes_on_the_results": {"notes": ["There are imaginary modes at 1 of the 8 wavevectors that were calculated. The lowest calculated mode is 18i cm⁻¹ at q = (1/2, 1/2, 1/2). It has 49% of its kinetic energy on Ce, 32% on F and 20% on Na. So the crystal would probably distort at 0 K, unless zero-point motion prevents it. Heat can make such a structure stable, which harmonic phonons can't show.", "The sums over the modes don't count as values, since they need every mode to be real. With every imaginary mode taken as a real one of the same size, the sums over the zone give a mean frequency of 251 cm⁻¹, a zero-point energy of 46.7 meV per atom, and at 298 K an entropy of 27.2 and a heat capacity of 21.5 J/(K·mol of atoms). The lowest gap in the spectrum runs from 308 to 322 cm⁻¹.", "The forces are those of its calculated ferromagnetic order at 0 K.", "The remaining notes are on the crystal's structure and ground state.", "The crystal's relaxation moved far from the starting structure.", "The magnetic order is undecided, since the lowest states are too close to rank with confidence.", "The gap depends on the order: in r²SCAN+U and on the same k-points, another state, with opposed spins and no net moment, has a gap that is 0.06 eV wider."]}, "run_times": {"this_property": ["Our DFT code, r²SCAN+U single point, 180 runs (spin-polarised): from 40 s (12 atoms, 192 k-points) to 9.7 min (24 atoms, 96 k-points) on 16 vCPUs, summing to 11 h.", "Our DFT code, PBEsol+U single point, 4 runs (12 atoms, spin-polarised): from 8 s (40 k-points, light settings) to 30 s (60 k-points) on 4 vCPUs (AMD EPYC), summing to 58 s.", "Our DFT code, PBEsol+U single point (12 atoms, 270 k-points, spin-polarised): 33 s on 16 vCPUs (Intel Xeon).", "Our DFT code, PBEsol+U search for the lowest filling of the orbitals, 2 runs (12 atoms, 18 k-points, spin-polarised, light settings): 4 to 21 s each on 4 vCPUs (AMD EPYC).", "Our DFT code, PBEsol+U relaxation (12 atoms, 60 k-points, spin-polarised, 8 steps): 27 s on 16 vCPUs (AMD EPYC).", "Our DFT code, PBEsol+U single point with band energies, 2 runs (12 atoms, 270 k-points, spin-polarised): 40 s (bands at 36 k-points) and 50 s (bands at 199 k-points) on 16 vCPUs (Intel Xeon).", "Our DFT code, PBEsol+U DFPT permittivity and Born charges with their ground state (12 atoms, 96 k-points, 192-point k-mesh for the field's response in a reduced basis, 480-point k-mesh for the sum of the electric susceptibility, spin-polarised): 2.1 min on 16 vCPUs (AMD EPYC).", "phonopy, phonon spectrum and thermal properties from given force constants (12 atoms): 6 s on 4 vCPUs (AMD EPYC).", "phonopy, phonon density of states from given force constants (12 atoms): 3 s on 4 vCPUs (AMD EPYC).", "phonopy, phonon dispersion from given force constants (12 atoms): 1 s on 4 vCPUs (AMD EPYC).", "Together these used 184 vCPU-hours."]}}